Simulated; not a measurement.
{"formula": "Sr4CaO5", "space_group": "I4/m", "property": "lattice thermal conductivity", "of": {"temperature_K": 300}, "method": {"name": "the phonons' Boltzmann equation with three-phonon, four-phonon and isotope scattering, and wave-like tunnelling between branches, on forces from r²SCAN", "program": "The DFT code, phono3py 4.13 and FourPhonon 1.3, with our own scripts for the force constants", "known_error": "In our test of r²SCAN near 300 K on 44 crystals that are bonded in three dimensions, it lay typically 13% above single crystals' measured values and 50% above polycrystals', and one in ten was off by a factor of 2."}, "notes": ["Sr and Ca are ordered here on sites with like surroundings, over which a real sample may mix them at random. The conductivity is the ordered model's. Scattering by disorder is left out, so the disordered alloy's may be several times lower, above all where it mixes unlike masses.", "The conductivity is a mean over directions, for the perfect lattice as it is at 0 K, whether or not that survives to this temperature.", "The force constants were fitted to the forces in 128 randomly displaced supercells, with Born charges found by perturbation theory with r²SCAN.", "The strongest bonds set the cubic forces' share, which says little of a loosely held atom.", "The carriers' medians are weighted by the heat that each mode carries, and that of the free path needn't be the product of the other two. These medians follow whichever modes still carry the heat, so more scattering can raise them.", "Branches are counted from the lowest at each wavevector.", "The phonons' mesh has 882 wavevectors, and a listed mode's share of the heat is that of all its equivalent wavevectors together. The modes nearest Γ also stand for the longer waves that the mesh misses, so their shares, and those of the lowest frequencies, depend on the mesh.", "Tunnelling between branches is in the conductivity, and is left out of the shares of the heat and of the medians.", "The grains' walls are taken to scatter every phonon. The values by axis within one grain have the bulk crystal's tunnelling.", "An element's sites are numbered in the order in which the structure lists them.", "Wavevectors q are in the reciprocal axes of the conventional cell.", "The remaining notes are on the crystal's structure and ground state.", "The gap in r²SCAN is typically 20 to 30% too narrow, by our tests."], "values": {"conductivity_W_per_m_K": 6.4, "conductivity_by_axis_W_per_m_K": {"a": 6.3, "b": 6.3, "c": 6.7}, "isotopically_pure_conductivity_W_per_m_K": 6.4, "conductivity_in_100_nm_grains_W_per_m_K": 3.3, "conductivity_by_axis_within_one_100_nm_grain_W_per_m_K": {"a": 3.2, "b": 3.2, "c": 3.5}, "frequency_below_which_heat_is_carried_in_100_nm_grains_cm-1": {"50%": 80, "90%": 197}, "percent_of_heat_by_the_lowest_three_branches_in_100_nm_grains": 75, "lattice_thermal_diffusivity_mm2_per_s": 2.9, "isochoric_heat_capacity_MJ_per_m3_K": 2.23, "heat_carriers": {"median_free_path_nm": 77, "median_speed_km_per_s": 3.4, "median_lifetime_ps": 21, "percent_of_heat_capacity_that_carries_half_the_heat": 0.34}, "frequency_below_which_heat_is_carried_cm-1": {"50%": 49, "90%": 125}, "percent_of_heat_by_frequency_cm-1": {"0 to 40": 41, "40 to 60": 20, "60 to 80": 13, "80 to 100": 11, "100 to 120": 5, "120 to 140": 2, "140 to 160": 1, "160 to 180": 1, "180 to 200": 1, "over 200": 5}, "percent_of_heat_by_branch": {"1": 48, "2": 24, "3": 16, "4": 2, "5": 1, "6": 1, "7 to 30": 9}, "modes_that_carry_the_most_heat": [{"branch": 1, "at": "q = (1/7, 0, 0)", "equivalent_wavevectors": 4, "frequency_cm-1": 21, "speed_km_per_s": 3.5, "lifetime_ps": 340, "percent_of_heat": 12.8}, {"branch": 1, "at": "q = (1/7, 1/7, 0)", "equivalent_wavevectors": 4, "frequency_cm-1": 29, "speed_km_per_s": 3.4, "lifetime_ps": 190, "percent_of_heat": 6.3}, {"branch": 1, "at": "q = (0, 0, 1/9)", "equivalent_wavevectors": 2, "frequency_cm-1": 25, "speed_km_per_s": 3.4, "lifetime_ps": 230, "percent_of_heat": 5.4}, {"branch": 2, "at": "q = (0, 0, 1/9)", "equivalent_wavevectors": 2, "frequency_cm-1": 25, "speed_km_per_s": 3.4, "lifetime_ps": 230, "percent_of_heat": 5.4}, {"branch": 1, "at": "q = (1/7, 0, 1/9)", "equivalent_wavevectors": 8, "frequency_cm-1": 33, "speed_km_per_s": 3.4, "lifetime_ps": 59, "percent_of_heat": 4.4}, {"branch": 3, "at": "q = (1/7, 0, 1/9)", "equivalent_wavevectors": 8, "frequency_cm-1": 56, "speed_km_per_s": 5.8, "lifetime_ps": 12, "percent_of_heat": 2.7}, {"branch": 3, "at": "q = (1/7, 0, 0)", "equivalent_wavevectors": 4, "frequency_cm-1": 37, "speed_km_per_s": 6.1, "lifetime_ps": 22, "percent_of_heat": 2.5}, {"branch": 3, "at": "q = (1/7, 1/7, 1/9)", "equivalent_wavevectors": 8, "frequency_cm-1": 66, "speed_km_per_s": 5.8, "lifetime_ps": 13, "percent_of_heat": 2.3}], "heat_capacity_weighted_anharmonic_linewidth_percent_of_frequency": 3.6, "cubic_forces_at_classical_thermal_displacements_percent_of_harmonic": 15, "four_phonon_percent_of_heat_carrying_phonons_scattering": 10, "tunnelling_percent_of_conductivity": 6}, "structure": {"cell": {"a": 8.044, "c": 5.101}, "sites": [["Sr", "8h", 0.2021, 0.3995, 0], ["Ca", "2a", 0, 0, 0], ["O", "2b", 0, 0, 0.5], ["O", "8h", 0.0952, 0.7102, 0]], "relaxed_in": "r²SCAN", "starting_structure": "a calculated one from the Alexandria database"}, "ground_state": {"method": "r²SCAN", "program": "dft", "energy_above_hull_meV_per_atom": 20, "magnetic_order": "none"}, "notes_on_the_results": {"notes": ["The conductivity would be 13% higher without four-phonon scattering, and unchanged in the relaxation-time approximation.", "Our own correction for the longest sound waves, which phono3py's mesh samples poorly, gives 18% of the conductivity.", "Tunnelling isn't calculated again for the mean values without four-phonon scattering, with one isotope of each element and in grains, but is held at 0.36 W/(m K).", "By the fitted force constants, the lowest optical mode at Γ is 130 cm⁻¹, moving the atoms mostly along c, with 51% of its kinetic energy on O (49% on O1) and 49% on Ca; and the lowest mode of the waves that double the cell, at q = (1/2, 1/2, 0), is 85 cm⁻¹, moving the atoms mostly perpendicular to c, with 96% of its kinetic energy on Sr.", "A separate calculation of its harmonic spectrum, by frozen waves, found no imaginary mode at its own wavevectors."]}, "run_times": {"this_property": ["Drawing of randomly displaced supercells: 2 s on 4 vCPUs (Intel Xeon).", "r²SCAN single point, 118 runs: from 7 s (30 atoms, 4 k-points) to 35 s (50 atoms, 6 k-points) on 4 vCPUs (AMD EPYC), summing to 33 min.", "r²SCAN single point, 14 runs (50 atoms): from 9 s (2×2×2 k-mesh) to 17 s (12 k-points) on 16 vCPUs (AMD EPYC), summing to 2.8 min.", "r²SCAN DFPT permittivity and Born charges with their ground state (10 atoms, 48 k-points, further k-points of its own for the field's response): 18 s on 4 vCPUs (AMD EPYC).", "phono3py and FourPhonon, phonon Boltzmann transport with three-phonon scattering and randomly sampled four-phonon processes, after a fit of force constants to given forces (10 atoms, 882 three-phonon q-points): 3.3 min on 16 vCPUs (AMD EPYC).", "Together these used 3.9 vCPU-hours."]}}